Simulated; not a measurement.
{"formula": "Ru2Ge3", "space_group": "P-4c2", "property": "relaxed structure and ground state", "method": {"name": "LAK", "program": "VASP 6.6.1", "in_general": "The crystal is relaxed with density functional theory in VASP, a plane-wave PAW code, using LAK, a meta-GGA functional, with spin. DFT starts from a learned potential's guess (PET-MAD or PET-OMat) where that lies near the starting structure, and from the starting structure too where the guess goes far. A few collinear magnetic orders are tried wherever a moment survives, and the relaxation keeps the starting symmetry unless such an order lowers it. All this is at 0 K, for perfectly ordered crystals, without zero-point energy, spin–orbit coupling, a Hubbard U or long-range dispersion forces. VASP gives the energies, forces and stresses, and our own optimiser moves the atoms and the cell, with the stress corrected for the finite cutoff."}, "values": {"volume_Å3_per_atom": 15.77, "density_g_per_cm3": 8.85, "formation_energy_eV_per_atom": -0.284, "band_gap_eV": 0.49, "least_direct_gap_eV": 0.49, "magnetic_order": "none"}, "structure": {"cell": {"a": 5.806, "c": 9.355}, "sites": [["Ru", "2a", 0, 0, 0.25], ["Ru", "2d", 0.5, 0.5, 0], ["Ru", "4i", 0, 0.5, 0.1233], ["Ge", "4e", 0.3268, 0.3268, 0.25], ["Ge", "8j", 0.1512, 0.2832, 0.9136]], "relaxed_in": "LAK", "starting_structure": "a calculated one from the Materials Project", "before_relaxation": {"space_group": "P-4c2", "cell": {"a": 5.739, "c": 9.28}, "sites": [["Ru", "2a", 0, 0, 0.25], ["Ru", "2d", 0.5, 0.5, 0], ["Ru", "4i", 0, 0.5, 0.1235], ["Ge", "4e", 0.3267, 0.3267, 0.25], ["Ge", "8j", 0.1515, 0.2824, 0.9144]]}}, "notes_on_the_results": {"notes": ["Relaxed Ru₂Ge₃: space group P-4c2, 20 atoms in the primitive cell, 15.77 Å³ per atom, 8.85 g/cm³", "Neighbours: Ru1 has 6 Ge (4 at 2.41 and 2 at 2.68 Å) and 4 Ru at 3.14 Å. Ru2 has 8 Ge (4 at 2.52 and 4 at 2.74 Å) and 4 Ru at 3.12 Å. Ru3 has 8 Ge (6 at 2.45 to 2.63 and 2 at 3.12 Å) and 4 Ru (2 at 3.12 and 2 at 3.14 Å). Ge1 has 5 Ru (2 at 2.45, 1 at 2.68 and 2 at 2.74 Å) and 3 Ge (1 at 2.85 and 2 at 2.92 Å). Ge2 has 5 Ru (4 at 2.41 to 2.63 and 1 at 3.12 Å) and 7 Ge at 2.92 to 3.32 Å.", "Formation energy: −0.284 eV per atom, from hcp Ru (space group P6_3/mmc) and Ge (space group Fd-3m).", "Magnetism: no moments survive from a start with parallel spins.", "Band gap (LAK): 0.49 eV, direct, at Γ."]}, "run_times": {"this_calculation": ["VASP, LAK single point, 2 runs (20 atoms): 9.1 min (16 k-points, spin-polarised, light settings) and 21 min (64 k-points) on 4 vCPUs.", "The learned potential PET-OMat, finite-difference Hessian to precondition DFT's relaxation (20 atoms): 8 s on 4 vCPUs (Intel Xeon).", "VASP, LAK relaxation (20 atoms, 36 k-points, 4 steps): 14 min on 16 vCPUs (AMD EPYC).", "VASP, LAK single point with band energies (20 atoms, 64 k-points, bands at 80 k-points): 24 min on 16 vCPUs (AMD EPYC).", "Together these used 12 vCPU-hours."]}}